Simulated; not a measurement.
{"formula": "HfNiSn", "space_group": "F-43m", "property": "the elastic constants, and the bulk, shear and Young's moduli", "method": {"name": "small strains, starting from the crystal as relaxed in PBE+D3", "program": "our DFT code", "run_in": "PBE+D3", "as_run": ["Our DFT code strained the relaxed crystal, in PBE+D3."], "in_general": "The cell is strained slightly along each independent direction, its atoms are relaxed, and the elastic constants are read from the stresses, in the ground state's own method and magnetic order. The moduli are Hill's means for a dense polycrystal at 0 K. They say how a perfect crystal gives at first, and nothing of when it yields or breaks. Our DFT code, VASP or ABINIT gives the forces and stresses, and our own scripts fit the constants to them. Outside our DFT code they also relax the atoms, and they correct VASP's stress for its cutoff."}, "notes": ["Our DFT code strained the relaxed crystal, in PBE+D3."], "values": {"bulk_modulus_in_GPa": 136, "shear_modulus_in_GPa": 83, "Young's_modulus_in_GPa": 207}, "structure": {"cell": {"a": 6.062}, "sites": [["Hf", "4a", 0, 0, 0], ["Ni", "4c", 0.25, 0.25, 0.25], ["Sn", "4b", 0.5, 0.5, 0.5]], "relaxed_in": "PBE+D3", "starting_structure": "a calculated one from the Materials Project"}, "notes_on_the_results": {"notes": ["Elastic constants in GPa (atoms relaxed under strains of about 1%): C₁₁ = 258, C₁₂ = 74.9, C₄₄ = 78.0.", "A polycrystal, by Hill's mean: bulk modulus 136 GPa, shear modulus 83.1 GPa, Young's modulus 207 GPa, Poisson's ratio 0.25."]}, "run_times": {"this_calculation": ["Our DFT code, PBE+D3 relaxation in a fixed cell for the elastic constants, 2 runs (3 atoms, 17×17×17 k-mesh, 5 steps): 28 to 36 s each on 16 vCPUs (AMD EPYC)."]}}